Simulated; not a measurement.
{"formula": "Zr5Ge4", "space_group": "P6_3/mcm", "property": "Bader charges", "method": {"name": "r²SCAN, with Bader's analysis of the density", "program": "our DFT code", "known_error": "In our tests on over 100 crystals, our DFT code's and VASP's mean charges of an element differed by 0.01 e in the median, and by about 0.3 e at most, in perchlorates, where our DFT code's match a calculation with all the electrons."}, "notes": ["Sites are numbered by element in the order of the structure's list, and are given only where an element's atoms differ by 0.05 e or more.", "A Bader charge is not an oxidation state: in a salt it's usually smaller, and in an alloy it also counts how the atoms share the space.", "Our own script averages the atoms' charges, and gives any maximum of the density on a bond between two like atoms of a non-metal or metalloid to those atoms.", "Electrons between the atoms, as in an electride, count as an atom's unless the density has a maximum there."], "structure": {"cell": {"a": 8.328, "c": 5.718}, "sites": [["Zr", "4d", "1/3", "2/3", 0], ["Zr", "6g", 0.2717, 0, 0.25], ["Ge", "2b", 0, 0, 0], ["Ge", "6g", 0.6089, 0, 0.25]], "relaxed_in": "r²SCAN", "starting_structure": "a calculated one from the Open Quantum Materials Database"}, "values": {"mean_charges_e": {"Zr": 1.24, "Ge": -1.56}, "charges_of_unlike_sites_e": {"Zr1": 1.03, "Zr2": 1.39, "Ge1": -1.27, "Ge2": -1.65}, "mean_basin_volumes_Å3": {"Zr": 15.6, "Ge": 23.4}}, "ground_state": {"method": "r²SCAN", "program": "our DFT code", "energy_above_hull_meV_per_atom": 36, "magnetic_order": "none"}, "notes_on_the_results": {"notes": ["The remaining notes are on the crystal's structure and ground state.", "The crystal lies 36 meV per atom above another structure of this formula, one from the Materials Project in space group P4_12_12."]}, "run_times": {"this_property": ["Our DFT code, r²SCAN single point with Bader charges (18 atoms, 324 k-points): 61 s on 4 vCPUs (Intel Xeon)."]}}